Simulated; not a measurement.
{"molecule": "Ti(NH3)", "what": "How amminetitanium ionises, takes up an electron and breaks into ions, in the gas", "formula": "H3NTi", "ligands": {"NH3": "ammine"}, "about": "Each species is calculated as one molecule in vacuum, in its lowest form found. Molecules are chosen to fill series, and some have never been made.", "series": ["The ions of M(NH3), in the gas", "The ions of TiFₙ(NH3), in the gas", "The ions of TiClₙ(NH3), in the gas", "Ions by the loss of NH3 from M(NH3), in the gas", "Ions by the loss of NH3 from TiFₙ(NH3), in the gas", "Ions by the loss of NH3 from TiClₙ(NH3), in the gas"], "method": {"program": "PySCF 2.15.1, with density fitting. Our own code converges most of its orbitals, by direct minimisation, moves the atoms, and does some of its sums in a faster order.", "structures": "Relaxed in ωB97X-D3(BJ) and def2-TZVP (def2-SVP on C and H past 12 atoms), with core potentials beyond Kr, and with diffuse s and p functions for an anion. Differences of its forces gave the harmonic vibrations. Hirshfeld's charges and spins rest on spherical, spin-restricted Hartree–Fock atoms in their ground configurations, with fractional fillings.", "search": "A neutral's shapes, conformers and spins were searched with the learned potential OrbMol-v2, and then with DFT. Each ion was relaxed in its likely spins, first in def2-SVP, from the neutral's structure, from forms that the potential proposed and, with up to 8 atoms, from stretched and bent ones. It's the lowest form that any start reached, even if its bonds changed. Other isomers weren't searched for, and may lie lower.", "energies": "Differences of single points on those structures, with all electrons and scalar relativity (X2C), in x2c-TZVPPall with diffuse s, p and d functions (on H, x2c-TZVPall with a diffuse s). Each electronic state is the lowest found in ωB97X-D3(BJ), and the other methods start from it. Open shells are unrestricted, and so is a singlet where that was found to lower it. The main method is ωB97M-V, whose VV10 term is added after convergence, and B2GP-PLYP is a double hybrid. Each species has the spin that is lowest in ωB97M-V, unless all three other functionals put another lower. PBE0, and r²SCAN more so, tend to spread a hole or an extra electron too widely, which makes such ions too stable. An anion counts only if it holds its electron, in ωB97M-V and at its own structure, since the energy of one that doesn't depends on the basis.", "CCSD(T)": "On BHandHLYP's determinant of the same state, in x2c-QZVPPall with diffuse s to f functions (on H, x2c-TZVPPall with diffuse s and p). The empty orbitals are cut to the natural ones with fillings over about 10⁻⁴, and MP2 adds the rest. The valence is correlated, with the outer core of groups 1 to 12 and the filled d shell of groups 13 and 14. It isn't extrapolated to a complete basis.", "shared_terms": "Every method's value includes the same spin–orbit shift, from two-component X2C with Boettger's screening, in a split-valence basis, with 30% exact and 70% non-collinear Slater exchange, whose spin part is scaled where a transition metal's spin would otherwise change. In tests that scaling itself lowered a state by up to 0.14 eV (2% of an ionisation energy), and which states had it isn't recorded. The shift can also miss much of a degenerate level's lowering, which matters most in small radicals of heavy metals. Adiabatic values and thresholds are for 0 K, with the same unscaled zero-point energies. Vertical ones have none. An affinity is positive where the anion lies below the neutral.", "neutrals_whose_search_was_refined_in_PBE0-D3(BJ)_in_dft": ["NH3"]}, "checks_against_measurements": ["On 24 measured vertical ionisation energies of transition metals' compounds (d⁰ and d¹⁰ halides and oxides, metallocenes and two carbonyls), ωB97M-V is off by a mean of 0.22 eV (2.3%), which passes the limit of 5% that was set beforehand, as do its trends. It had no case like this one, so this counts as unchecked.", "On 23 measured adiabatic ionisation energies of transition metals' compounds (small oxides, carbonyls, Cp compounds and three monofluorides), ωB97M-V is off by a mean of 0.22 eV (2.9%), which passes the limit of 5% that was set beforehand, as do its trends. It had no case like this one, so this counts as unchecked.", "On 16 measured thresholds of dissociative ionisation (of halomethanes, three hydrides and three carbonyls), ωB97M-V is off by a mean of 0.25 eV (2.1%), which passes the limit of 3% that was set beforehand, as do its trends. It had no case like this one, so this counts as unchecked.", "Vertical affinities and the other thresholds have no check of their own."], "check_of_the_search": "120 of these molecules, of up to 25 atoms, were drawn at random and calculated again from other starts, with twice the search. Of 63 main-group ones, 59 kept their ionisation energies and adiabatic affinity within 0.05 eV (about 0.5% of an ionisation energy), and in 1 a value changed by over 0.2 eV or only one search found the ion. Of 57 with a transition metal, 54 kept their ionisation energies and adiabatic affinity within 0.05 eV (about 0.5% of an ionisation energy), and in none a value changed by over 0.2 eV or only one search found the ion.", "check_in_a_second_code": "Psi4 1.11 repeated ωB97M-V's single points for 56 small molecules drawn at random, from its own first guess and with no search for the electronic state. Of 99 adiabatic ionisation energies and affinities, 88 agree within 0.02 eV (about 0.2% of an ionisation energy, or 1% of an affinity), and 9 differ by over 0.1 eV. In 8 of those Psi4's total energies are the higher, as they would be if it stopped in a higher state. The median difference is 0.3 meV. ", "doubts": ["Some of these results are doubtful; see the notes after them."], "ionisation": {"vertical_ionisation_energy": {"eV": {"ωB97M-V": 5.27, "PBE0-D3(BJ)": 5.09, "r²SCAN-D4": 4.94, "B2GP-PLYP-D3(BJ)": 5.3, "CCSD(T)": 5.47}, "agreement": "They agree on its sign, and span 0.53 eV (10% of ωB97M-V's).", "of_which_eV": {"spin–orbit": 0.0}}, "adiabatic_ionisation_energy": {"eV": {"ωB97M-V": 5.27, "PBE0-D3(BJ)": 5.09, "r²SCAN-D4": 4.93, "B2GP-PLYP-D3(BJ)": 5.3, "CCSD(T)": 5.46}, "agreement": "They agree on its sign, and span 0.53 eV (10% of ωB97M-V's).", "of_which_eV": {"zero-point": 0.03, "spin–orbit": 0.0}}, "the_ion's_relaxation_from_the_neutral's_structure_in_ωB97M-V_eV": -0.03, "the_orbital_that_is_emptied_in_ωB97M-V": {"percent_on": {"Ti 4s": 86, "Ti 3d": 6}, "rms_radius_Å": 2.3, "without_that_electron_it_is_a": "quartet"}}, "attachment": {"notes": ["At the neutral's structure, Ti(NH3)⁻ isn't bound in these calculations, so no vertical affinity is given.", "The lowest form found of Ti(NH3)⁻ doesn't hold its electron in ωB97M-V.", "With its dipole of 4.4 D in ωB97M-V, the neutral may hold an electron very weakly at its own structure, farther out than these bases reach."]}, "breaking": {"a_threshold_is": "The least energy that an electron has to bring, for two parts at rest in their lowest forms. An ion can appear later than that, since no barrier or rate of breaking is calculated, and attachment happens only at the molecule's resonances, which aren't calculated either. A negative threshold means that the step gives out energy. To break a bond into neutrals or an ion pair, an electron usually has to excite the molecule first, which can take several eV more than the energy given. Only the breaks that are listed were calculated, and another, such as one within a ligand or the loss of H2 or HX, may need less.", "breaks": [{"parts": [{"species": "Ti", "name": "titanium atom", "spins": {"Ti": "triplet", "Ti⁺": "quartet", "Ti⁻": "quartet"}, "in_ωB97M-V_eV": {"adiabatic ionisation energy": 6.6, "adiabatic electron affinity": 0.06}}, {"species": "NH3", "name": "ammonia", "spins": {"NH3": "singlet", "NH3⁺": "doublet"}, "in_ωB97M-V_eV": {"adiabatic ionisation energy": 10.12}, "notes": ["No form of NH3⁻ was found that holds its electron and lies less than 1 eV above NH3, in ωB97X-D3(BJ) and without zero-point energy."]}], "thresholds": [{"bond dissociation energy at 0 K": "Ti(NH3) → Ti + NH3", "eV": {"ωB97M-V": 0.62, "PBE0-D3(BJ)": 0.79, "r²SCAN-D4": 0.96, "B2GP-PLYP-D3(BJ)": 0.61, "CCSD(T)": 0.63}, "agreement": "They agree on its sign, and span 0.35 eV (56% of ωB97M-V's).", "of_which_eV": {"zero-point": -0.07, "spin–orbit": 0.0}}, {"dissociative ionisation": "e⁻ + Ti(NH3) → Ti⁺ + NH3 + 2 e⁻", "eV": {"ωB97M-V": 7.22, "PBE0-D3(BJ)": 7.2, "r²SCAN-D4": 7.07, "B2GP-PLYP-D3(BJ)": 7.42, "CCSD(T)": 7.71}, "agreement": "They agree on its sign, and span 0.64 eV (9% of ωB97M-V's).", "of_which_eV": {"zero-point": -0.07, "spin–orbit": 0.0}, "dissociation_energy_of_Ti(NH3)⁺_into_these_in_ωB97M-V_eV": 1.95}, {"dissociative ionisation": "e⁻ + Ti(NH3) → Ti + NH3⁺ + 2 e⁻", "eV": {"ωB97M-V": 10.73, "PBE0-D3(BJ)": 10.8, "r²SCAN-D4": 10.89, "B2GP-PLYP-D3(BJ)": 10.66, "CCSD(T)": 10.77}, "agreement": "They agree on its sign, and span 0.23 eV (2% of ωB97M-V's).", "of_which_eV": {"zero-point": -0.11, "spin–orbit": 0.0}, "dissociation_energy_of_Ti(NH3)⁺_into_these_in_ωB97M-V_eV": 5.47}, {"dissociative attachment": "e⁻ + Ti(NH3) → Ti⁻ + NH3", "eV": {"ωB97M-V": 0.56, "PBE0-D3(BJ)": 0.4, "r²SCAN-D4": 0.13, "B2GP-PLYP-D3(BJ)": 0.72, "CCSD(T)": 0.73}, "agreement": "They agree on its sign, and span 0.60 eV (107% of ωB97M-V's).", "of_which_eV": {"zero-point": -0.07, "spin–orbit": 0.0}}, {"ion pair": "e⁻ + Ti(NH3) → Ti⁻ + NH3⁺ + e⁻", "eV": {"ωB97M-V": 10.68, "PBE0-D3(BJ)": 10.42, "r²SCAN-D4": 10.06, "B2GP-PLYP-D3(BJ)": 10.77, "CCSD(T)": 10.86}, "agreement": "They agree on its sign, and span 0.80 eV (7% of ωB97M-V's).", "of_which_eV": {"zero-point": -0.11, "spin–orbit": 0.0}}]}], "notes": ["In ωB97M-V the lowest dissociative ionisation here is e⁻ + Ti(NH3) → Ti⁺ + NH3 + 2 e⁻, at 7.22 eV. It's the lowest in the other methods too."]}, "structures": [{"species": "Ti(NH3)", "spin": "triplet", "⟨S²⟩_in_ωB97M-V": 2.03, "spins_relaxed": ["singlet", "triplet", "quintet"], "electronic_energies_of_other_low_spins_over_this_one_eV": {"singlet": {"ωB97M-V": 0.45, "PBE0-D3(BJ)": 0.47, "r²SCAN-D4": 0.45, "B2GP-PLYP-D3(BJ)": 0.53, "note": "This is a mixture of spins (⟨S²⟩ is 1.00 in ωB97M-V), so the pure singlet's gap may differ much. It's probably about twice as large."}}, "starts_relaxed": {"by the learned potential": 74, "by DFT": 15}, "in_ωB97X-D3(BJ)": {"parts": [{"part": "Ti", "count": 1, "Hirshfeld_charge_e": -0.21, "Hirshfeld_spin": 1.98}, {"part": "NH3", "count": 1, "distances_Å": {"Ti–N": 2.306}, "Hirshfeld_charge_e": 0.21, "Hirshfeld_spin": 0.02}], "zero_point_energy_eV": 1.006, "harmonic_wavenumbers_cm⁻¹": "263 452 452 1183 1647 1647 3442 3568 3568", "atoms_Å": "Ti 0.000 0.000 0.000; N 0.929 -0.599 2.023; H 1.016 -1.611 2.098; H 1.858 -0.195 2.129; H 0.354 -0.274 2.798"}}, {"species": "Ti(NH3)⁺", "spin": "quartet", "⟨S²⟩_in_ωB97M-V": 3.75, "spins_relaxed": ["doublet", "quartet"], "electronic_energies_of_other_low_spins_over_this_one_eV": {"doublet": {"ωB97M-V": 0.49, "PBE0-D3(BJ)": 0.66, "r²SCAN-D4": 0.75, "B2GP-PLYP-D3(BJ)": 0.45, "note": "This is a mixture of spins (⟨S²⟩ is 1.75 in ωB97M-V), so the pure doublet's gap may differ much."}}, "starts_relaxed": {"by the learned potential": 20, "by DFT": 6}, "in_ωB97X-D3(BJ)": {"parts": [{"part": "Ti", "count": 1, "Hirshfeld_charge_e": 0.65, "Hirshfeld_spin": 2.94}, {"part": "NH3", "count": 1, "distances_Å": {"Ti–N": 2.261}, "Hirshfeld_charge_e": 0.35, "Hirshfeld_spin": 0.06}], "zero_point_energy_eV": 1.031, "harmonic_wavenumbers_cm⁻¹": "287 564 564 1312 1663 1663 3463 3555 3555", "atoms_Å": "Ti 0.000 0.000 0.000; N 0.951 -0.608 1.959; H 1.074 -1.617 2.041; H 1.876 -0.201 2.092; H 0.401 -0.325 2.770"}}], "notes_on_the_results": {"doubts": ["ωB97M-V is 0.50 eV from CCSD(T) for e⁻ + Ti(NH3) → Ti⁺ + NH3 + 2 e⁻, so the main value is unsure.", "The methods disagree on the spin of Ti: the quintet is lower in r²SCAN-D4, by up to 0.37 eV. The relaxed Ti is taken as the triplet in every method."]}, "run_times": ["search over shapes, conformers and spins, with the learned potential OrbMol-v2 (5 atoms): 28 s on 4 vCPUs (AMD EPYC).", "ωB97X-D3(BJ) relaxations of a neutral species, with its vibrations, and its single points in four functionals and with spin–orbit coupling, and its ions at that structure, its Hartree–Fock orbitals and its dipole in small fields, in PySCF, 3 runs (1 to 5 atoms): 23 to 581 s each on 4 vCPUs (AMD EPYC).", "CCSD(T) in a quadruple-zeta basis, in PySCF, 7 runs (1 to 5 atoms): 7 to 211 s each on 4 vCPUs (AMD EPYC).", "search over the ions' shapes, conformers and spins, with the learned potential OrbMol-v2, 2 runs (4 to 5 atoms): 15 to 24 s each on 4 vCPUs (AMD EPYC).", "ωB97X-D3(BJ) relaxations of a cation, with its vibrations, and its single points in four functionals and with spin–orbit coupling, in PySCF, 3 runs (1 to 5 atoms): 30 to 224 s each on 4 vCPUs (AMD EPYC).", "ωB97X-D3(BJ) relaxations of an anion, in PySCF, 2 runs (4 to 5 atoms): 21 to 478 s each on 4 vCPUs (AMD EPYC).", "ωB97X-D3(BJ) relaxations of an anion, with its vibrations, and its single points in four functionals and with spin–orbit coupling, in PySCF (1 atoms): 57 s on 4 vCPUs (AMD EPYC)."]}